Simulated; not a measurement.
{"formula": "Ba4Ta2O9", "space_group": "P-3c1", "property": "band gap", "method": {"name": "HSE06, without phonons or spin–orbit coupling, but for the values that name the coupling", "program": "dft"}, "notes": ["The change that spin–orbit coupling makes to the gap is from HSE06 made self-consistent with it."], "caution": "The crystal's structure or ground state is in some doubt; see the notes after the results.", "values": {"band_gap_eV": 5.21, "gap_type": "indirect", "valence_top_at": "M", "conduction_bottom_at": "Γ", "least_direct_gap_eV": 5.33, "least_direct_gap_at": "Γ", "band_gap_with_spin_orbit_eV": 5.2, "least_direct_gap_with_spin_orbit_eV": 5.33}, "structure": {"cell": {"a": 6.198, "c": 15.593}, "sites": [["Ba", "4d", "1/3", "2/3", 0.0323], ["Ba", "4d", "1/3", "2/3", 0.2931], ["Ta", "4c", 0, 0, 0.1512], ["O", "6f", 0.2351, 0, 0.25], ["O", "12g", 0.0426, 0.2967, 0.9038]], "relaxed_in": "r²SCAN", "starting_structure": "a calculated one from the Materials Project"}, "ground_state": {"method": "r²SCAN", "program": "dft", "energy_above_hull_meV_per_atom": 85, "band_gap_eV": 4.23, "band_gap_with_spin_orbit_eV": 4.23, "magnetic_order": "none"}, "notes_on_the_results": {"notes": ["The remaining notes are on the crystal's structure and ground state.", "The crystal lies 85 meV per atom above another structure of this formula, one from the Materials Project in space group P6_3/m."], "on_the_method": {"known_error": "In our tests on 35 oxides of early transition metals to which it gave over 4 eV, HSE06's gap was always wider than the measured one, mostly an edge of absorption, by 1.0 eV on average."}}, "run_times": {"this_property": ["HSE06 single point with band energies, 2 runs (30 atoms, 9 k-points): 24 s (bands at 1 k-point) and 37 s (bands at 6 k-points) on 16 vCPUs (AMD EPYC).", "HSE06+SOC single point with band energies (30 atoms, 9 k-points, bands at 1 k-point): 80 s on 32 vCPUs (AMD EPYC).", "Together these used 59 vCPU-minutes."]}}